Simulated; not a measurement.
{"formula": "YbMo6S8", "space_group": "R-3", "property": "relaxed structure and formation energy", "method": {"name": "r²SCAN", "program": "dft", "known_error": "On compounds other than oxides and halides in our tests, it missed measured formation enthalpies by 0.06 eV per atom and volumes by 1.6% on average."}, "notes": ["A learned potential took the relaxation's first steps, and DFT finished it. No distortion of lower symmetry was looked for, except any that an order of spins or orbitals brings, so the crystal may be unstable against one.", "The values with spin–orbit coupling rest on a further run, with no atom moved and the spins started along c. All the others leave it out.", "The hull is built from a list of measured and predicted phases of these elements, in the same method. Most of those were relaxed by a learned potential and then loosely by DFT, which in a few left the potential's cell as it was.", "In our tests the cohesive energies of 22 transition metals missed by 0.4 eV per atom on average, and a compound carries its elements' errors in proportion.", "The states at the Fermi level are averaged over about 0.1 eV.", "A label such as S1 counts that element's sites, in the structure's order.", "The formation energy is relative to fcc Yb, bcc Mo and orthorhombic S₈.", "Our list of phases has no other structure of this formula, so none was compared.", "r²SCAN binds trivalent Yb too weakly, by about 0.6 eV for each Yb atom beyond its usual error, and divalent YbCl₂ by 0.4, in our tests against measurement. It also puts Yb's filled 4f levels too high, which narrows the gap of a compound of divalent Yb or closes it.", "r²SCAN can give a metal moments that are too large, or that the real one lacks, and can choose the wrong order."], "caution": "Some of these results are doubtful; see the notes after them.", "structure": {"cell": {"a": 9.172, "c": 11.337}, "sites": [["Yb", "3a", 0, 0, 0], ["Mo", "18f", 0.0173, 0.1746, 0.4022], ["S", "6c", 0, 0, 0.2387], ["S", "18f", 0.0014, 0.378, 0.251]], "relaxed_in": "r²SCAN", "before_relaxation": {"source": "a measured one from the Crystallography Open Database", "space_group": "R-3", "cell": {"a": 9.151, "c": 11.392}, "sites": [["Yb", "3a", 0, 0, 0], ["Mo", "18f", 0.0169, 0.1762, 0.4012], ["S", "6c", 0, 0, 0.2397], ["S", "18f", 0.0034, 0.3764, 0.2498]]}}, "values": {"formation_energy_eV_per_atom": -1.039, "energy_above_hull_meV_per_atom": 0, "cohesive_energy_eV_per_atom": 5.0, "band_gap_eV": 0.0, "states_at_fermi_level_per_eV_per_atom": 0.79, "unenhanced_sommerfeld_coefficient_mJ_per_K2_per_mol_of_atoms": 1.87, "density_g_per_cm3": 6.06, "volume_Å3_per_atom": 18.35, "magnetic_order": "ferromagnetic", "kind_of_order_is_decided_in_this_method": false, "net_moment_μB_per_formula_unit": 0.58, "formation_energy_with_spin_orbit_eV_per_atom": -1.039, "band_gap_with_spin_orbit_eV": 0.0, "dimensions_of_bonding": 3, "is_polar": false, "nearest_neighbours_Å": {"Mo–S": 2.4, "Yb–S": 2.71}, "neighbours": {"Yb": "8 S (2 at 2.71 and 6 at 3.03 Å, the nearest two 180° apart) [YbS₈ cube]", "Mo": "5 S at 2.40 to 2.59 Å and 5 Mo (2 at 2.65, 2 at 2.69 and 1 at 3.23 Å)", "S1": "3 Mo at 2.40 Å and 1 Yb at 2.71 Å", "S2": "4 Mo at 2.44 to 2.59 Å and 1 Yb at 3.03 Å"}, "lowest_mixture_of_other_formulas": [{"formula": "MoS2", "space_group": "P6_3/mmc", "share_of_atoms": 0.7, "formation_energy_eV_per_atom": -0.977, "structure_is_from": "the Materials Project"}, {"formula": "Mo", "share_of_atoms": 0.167}, {"formula": "YbS", "space_group": "Fm-3m", "share_of_atoms": 0.133, "formation_energy_eV_per_atom": -2.462, "structure_is_from": "the Materials Project"}], "energy_above_that_mixture_meV_per_atom": -27}, "measured": ["Measured at an unlisted temperature: a = 9.151 Å and c = 11.392 Å (Peña et al., Journal of the Less-Common Metals 99, 225, 1984; COD 1530563). The relaxed volume is the same. In the measured cell, the relaxed fractional coordinates put every atom within 0.04 Å of its measured place.", "Measured: volume 18.36 Å³/atom (diffraction)."], "notes_on_the_results": {"notes": ["Through its 8 S, Yb shares edges with 6 Mo, and corners with 18 Mo. Through its 5 S, Mo shares edges with 1 Yb and 5 Mo, and corners with 3 Yb and 4 Mo (Mo–S–Mo 123 to 133°).", "The relaxed crystal is itself among the listed phases, one from the Materials Project, and the Materials Project or the COD lists a sample in its space group.", "The magnetic order is undecided, since the lowest states are too close to rank with confidence.", "Its Fermi level lies about 0.3 eV below a gap of about 1.2 eV, with 2 holes between them for every 15 atoms.", "Its states at the Fermi level have no value with spin–orbit coupling, since the ground state and the further runs with it and without it don't all have the same net moment, which may or may not be the coupling's doing.", "With an open 4f shell on Yb, the crystal may really have a gap: in our tests r²SCAN left none in NaYbS₂, to which HSE06 gave 2.2 eV."]}, "run_times": {"relaxation_and_ground_state": ["r²SCAN single point, 2 runs (15 atoms, spin-polarised): 35 s (81 k-points, light settings) and 46 s (32 k-points) on 4 vCPUs (AMD EPYC).", "r²SCAN single point, 10 runs: from 9 s (15 atoms, 196 k-points, light settings) to 5.7 min (30 atoms, 216 k-points, spin-polarised) on 16 vCPUs (AMD EPYC), summing to 14 min.", "r²SCAN relaxation, 3 runs (15 atoms, spin-polarised): from 1.9 min (128 k-points, 6 steps) to 6.0 min (128 k-points, 9 steps) on 16 vCPUs (AMD EPYC), summing to 12 min.", "r²SCAN single point with band energies, 3 runs (15 atoms, 432 k-points, spin-polarised): from 63 s (bands at 30 k-points) to 1.8 min (bands at 136 k-points) on 16 vCPUs (AMD EPYC), summing to 4.0 min.", "r²SCAN single point with density of states (15 atoms, 81 k-points, 648-point k-mesh for the density of states, spin-polarised): 36 s on 16 vCPUs (AMD EPYC).", "r²SCAN+SOC single point with density of states (15 atoms, 81 k-points, 648-point k-mesh for the density of states): 4.1 min on 16 vCPUs (AMD EPYC).", "Together these used 9.6 vCPU-hours."]}}